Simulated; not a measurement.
{"formula": "Tl2SnCl6", "space_group": "Fm-3m", "property": "lattice thermal conductivity", "of": {"temperature_K": 300}, "method": {"name": "the phonons' Boltzmann equation with three-phonon, four-phonon and isotope scattering, and wave-like tunnelling between branches, on forces from r²SCAN+rVV10", "program": "The DFT code, phono3py 4.13 and FourPhonon 1.3, with our own scripts for the force constants", "known_error": "In our tests near 300 K, some in PBEsol, crystals that were too anharmonic for this method or had imaginary modes came out at 0.3 to 4 times the measured value."}, "notes": ["Wavevectors q are in the reciprocal axes of the conventional cell.", "The vibrations are calculated without spin–orbit coupling, which can shift them with such heavy atoms.", "The remaining notes are on the crystal's structure and ground state.", "Without spin–orbit coupling, the gap in r²SCAN+rVV10 of a halide of Tl or Pb is typically about 10% too narrow."], "caution": "Some of these results are doubtful; see the notes after them.", "structure": {"cell": {"a": 9.87}, "sites": [["Tl", "8c", 0.25, 0.25, 0.25], ["Sn", "4a", 0, 0, 0], ["Cl", "24e", 0.247, 0, 0]], "relaxed_in": "r²SCAN+rVV10", "starting_structure": "a measured one from the Crystallography Open Database"}, "values": {"conductivity_W_per_m_K": null}, "ground_state": {"method": "r²SCAN+rVV10", "program": "dft", "energy_above_hull_meV_per_atom": 0, "magnetic_order": "none"}, "notes_on_the_results": {"notes": ["The conductivity isn't settled, since at 300 K the calculated widths of its phonons are on average 25.9% of their frequencies, counting none as over 100%, and we trust this perturbation theory only up to 8%. Without four-phonon scattering, whose calculated rates are unsure once they are so high, the mean width would be 9.8%. The fitted force constants give no imaginary phonon.", "The solution itself came to 0.28 W/(m K), as a mean over directions. That and the figures below may be far off, and count as no values. In our tests, crystals that were too anharmonic mostly came out at 0.4 to 0.9 times their measured conductivities, but CuI at 4 times. The force constants were fitted to the forces in 56 randomly displaced supercells, with Born charges found by perturbation theory with r²SCAN.", "The heat capacity is 1.47 MJ/(m³ K). In displacements as large as classical thermal motion's, the cubic forces are 18% of the harmonic ones. The strongest bonds set that figure, which says little of a loosely held atom. Over all the modes, most of which carry little heat, the phonons' widths are on average 25.9% of their frequencies, and would be 9.8% without four-phonon scattering. Four-phonon collisions make 46% of the scattering of those that carry the heat.", "Half of the heat is carried by phonons below 59 cm⁻¹, and nine tenths below 271, in a spectrum that reaches 337 and whose widest gap runs from 181 to 243. Half is carried by free paths of over 0.49 nm, in modes that hold 10% of the heat capacity. Half is carried by phonons that are faster than 1.2 km/s, and half by those that live longer than 0.60 ps. These medians follow whichever modes still carry the heat, so more scattering can raise them.", "By frequency, in steps of 50 cm⁻¹ from zero, the shares of the heat are 42, 20, 3, 6, 2, 17 and 9%. By branch, counted from the lowest at each wavevector, the first 6 carry 9, 9, 3, 2, 1 and 7%, and the other 21 together 70%.", "These are the 8 modes with the largest shares of the heat on this mesh of 1,331 wavevectors, each with its number of equivalent wavevectors, its frequency, speed and lifetime, and their joint share: branch 1 at q = (1/11, 1/11, 1/11), ×8, 7 cm⁻¹, 1.3 km/s, 8.7 ps, 2.4%; branch 2 at q = (1/11, 1/11, 1/11), ×8, 7 cm⁻¹, 1.3 km/s, 8.7 ps, 2.4%; branch 2 at q = (2/11, 0, 0), ×6, 10 cm⁻¹, 1.5 km/s, 6.3 ps, 1.5%; branch 1 at q = (2/11, 0, 0), ×6, 10 cm⁻¹, 1.5 km/s, 6.3 ps, 1.5%; branch 3 at q = (1/11, 1/11, 1/11), ×8, 15 cm⁻¹, 2.7 km/s, 1.2 ps, 1.4%; branch 1 at q = (2/11, 2/11, 0), ×12, 10 cm⁻¹, 1.1 km/s, 5.2 ps, 1.2%; branch 2 at q = (3/11, 1/11, 1/11), ×24, 15 cm⁻¹, 1.1 km/s, 2.9 ps, 1.1%; branch 1 at q = (3/11, 1/11, 1/11), ×24, 14 cm⁻¹, 1.2 km/s, 2.2 ps, 1.1%. The modes nearest Γ also stand for the longer waves that the mesh misses, so their shares, and those of the lowest frequencies, depend on the mesh. The four-phonon rates are sampled at random, so the lifetime and share of a mode that is scattered mostly that way can be far off.", "It would be 59% higher without four-phonon scattering, 2% higher with one isotope of each element, and 1% lower by relaxation times, which treat every collision as resisting the flow. Tunnelling between modes gives 57% of it, or 0.16 W/(m K), which is left out of the shares of the heat above. Our own correction for the longest sound waves, which phono3py's mesh samples poorly, gives 2% of the conductivity. In grains of 100 nm, whose walls scatter every phonon, it is 0.27 W/(m K), or 96% as much. That includes 0.16 W/(m K) of tunnelling, which was calculated again with the walls' scattering added to the modes' widths. Of the heat in those grains, tunnelling aside, half is carried below 59 cm⁻¹ and nine tenths below 271, and the lowest three branches carry 20%. Tunnelling isn't calculated again for the mean values without four-phonon scattering and with one isotope of each element, but is held at 0.16 W/(m K).", "By the fitted force constants, the lowest optical mode at Γ is 16 cm⁻¹, with 100% of its kinetic energy on Cl; and the lowest mode of the waves that double the cell, at X, is 16 cm⁻¹, moving the atoms mostly across the wavevector, with 100% of its kinetic energy on Cl. Under 40 cm⁻¹ the fit can be off by tens of cm⁻¹, and can hide a weak instability. A mode can be low because its atoms are heavy, so these shares needn't show which atom is held most loosely.", "At 300 K its phonons are strongly damped. Heat then also shifts their frequencies, which is left out, and can change the value by a third or more.", "In its harmonic spectrum, by frozen waves, a mode at Γ or on the zone's boundary is too soft, beside the calculation's noise, to be sure of its frequency or that it's real."]}, "run_times": {"this_property": ["Drawing of randomly displaced supercells: 1 s on 4 vCPUs (AMD EPYC).", "r²SCAN+rVV10 single point, 42 runs: from 10 s (27 atoms, 4 k-points) to 27 s (36 atoms, 4 k-points) on 4 vCPUs (AMD EPYC), summing to 10 min.", "r²SCAN+rVV10 single point, 18 runs (45 atoms): from 8 s (4 k-points) to 12 s (2×2×2 k-mesh) on 16 vCPUs, summing to 2.8 min.", "r²SCAN DFPT permittivity and Born charges with their ground state (9 atoms, 4×4×4 k-mesh, further k-points of its own for the field's response): 22 s on 4 vCPUs (AMD EPYC).", "phono3py and FourPhonon, phonon Boltzmann transport with three-phonon scattering and randomly sampled four-phonon processes, after a fit of force constants to given forces (9 atoms, 1,331 three-phonon q-points): 67 s on 16 vCPUs (Intel Xeon).", "Together these used 1.7 vCPU-hours."]}}